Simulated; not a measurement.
{"formula": "Mg8In2Sn", "space_group": "C2/m", "property": "plasma frequency and Fermi velocity", "method": {"name": "r²SCAN", "program": "The DFT code and BoltzTraP2 26.3.1", "known_error": "In our tests on 28 metals, its plasma frequencies missed the measured ones by 13% in the median and were mostly too high, most of all in the magnets Fe and FeSn, at 1.7 and 2.6 times the measured."}, "notes": ["BoltzTraP2 interpolated the bands from 5122 irreducible k-points. The sums over the Fermi surface are at 300 K, without spin–orbit coupling. The plasma frequency is Drude's, unscreened. All electrons are taken to have one mean free path λ, which isn't calculated. Correlations that make electrons heavier are left out."], "values": {"plasma_frequency_eV": 6.44, "rms_fermi_velocity_1e5_m_per_s": 9.76, "resistivity_times_mean_free_path_1e-16_ohm_m2": 12.1, "lowest_plasma_frequency_eV": 6.34, "highest_plasma_frequency_eV": 6.6, "resistivity_times_mean_free_path_along_best_axis_1e-16_ohm_m2": 11.8, "resistivity_times_mean_free_path_along_worst_axis_1e-16_ohm_m2": 12.3}, "structure": {"cell": {"a": 16.164, "b": 4.486, "c": 7.139, "beta": 106.81}, "sites": [["Mg", "4i", 0.0926, 0, 0.4563], ["Mg", "4i", 0.1809, 0, 0.9143], ["Mg", "4i", 0.3597, 0, 0.8094], ["Mg", "4i", 0.4552, 0, 0.2711], ["In", "4i", 0.2774, 0, 0.354], ["Sn", "2a", 0, 0, 0]], "relaxed_in": "r²SCAN", "starting_structure": "a calculated one from the Alexandria database"}, "ground_state": {"method": "r²SCAN", "program": "dft", "energy_above_hull_meV_per_atom": 58, "magnetic_order": "none"}, "notes_on_the_results": {"notes": ["The plasma frequency is 6.60 eV at 21° from [10−1], 6.39 along b and 6.34 at 23° from [101], with a root mean square of 6.44. On their own k-mesh, these sums have 0.38 states per eV and atom at the Fermi level.", "The resistivity times λ is 11.8 × 10⁻¹⁶ Ω m² at 2° from c and 12.3 across that direction, with a harmonic mean of 12.1."]}, "run_times": {"this_property": ["r²SCAN single point with band energies, 11 runs (11 atoms, 200 k-points): from 10 s (bands at 95 k-points) to 44 s (bands at 1,707 k-points) on 16 vCPUs (AMD EPYC), summing to 4.0 min.", "BoltzTraP2, band interpolation and Boltzmann transport, 4 runs (11 atoms, 8 bands): from 10 s (95 irreducible k-points) to 23 s (1,690 irreducible k-points) on 4 vCPUs (AMD EPYC), summing to 56 s.", "BoltzTraP2, band interpolation and Boltzmann transport (11 atoms, 8 bands, 5,122 irreducible k-points): 76 s on 32 vCPUs (AMD EPYC).", "Together these used 1.8 vCPU-hours."]}}